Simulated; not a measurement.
{"formula": "Cu2NiSi", "space_group": "I-4m2", "property": "optical response and colour of a metal", "method": {"name": "r²SCAN", "program": "dft", "known_error": "In our tests on 21 metals, its reflectance near 633 nm missed the measured one by 4 percentage points in the median, but by 19 to 28 in copper, TiN and AuAl₂, and in an earlier test by 38 in VN."}, "notes": ["The spectrum is that of independent particles, without local fields or spin–orbit coupling. The free electrons' damping isn't calculated, but taken as 0.1 eV. The transitions between bands are smeared by 0.1 eV, and their lifetimes, which would smooth peaks and dips, are left out.", "A reflectance is a flat surface's at normal incidence, and the colour is that of its mirror reflection in daylight. They and ε are means over polarisations. The film is free-standing and has that mean ε, and the sunlight is AM1.5G. The sphere is far smaller than the wavelength, and a value for a range is a mean over photon energy.", "r²SCAN puts the filled d bands of Cu too high, so any transitions from them begin too low, in a true metal by some tenths of an eV.", "The lowest plasmon is taken as the first energy at which ε₁ rises through zero with an ε₂ under 2, or under 5 if that zero is sharp. The strongest peak of energy loss can lie far higher. Over 8 eV ε₁ often grazes zero, so the plasmon can be many eV wide, and another zero could have counted. Its energy hasn't been tested against measurement."], "structure": {"cell": {"a": 3.605, "c": 6.852}, "sites": [["Cu", "2a", 0, 0, 0], ["Cu", "2c", 0, 0.5, 0.25], ["Ni", "2b", 0, 0, 0.5], ["Si", "2d", 0, 0.5, 0.75]], "relaxed_in": "r²SCAN", "starting_structure": "a calculated one from the Alexandria database"}, "values": {"unscreened_plasma_energy_of_free_electrons_eV": 7.24, "least_unscreened_plasma_energy_over_polarisations_eV": 6.98, "polarisation_of_plasmon_and_onset": "none, as they are those of the mean ε", "lowest_plasmon_eV": 18.72, "interband_onset_eV": null, "reflectance_percent": {"450 nm": 51, "550 nm": 48, "633 nm": 52, "650 nm": 53}, "permittivity_at_633_nm": {"ε1": -3.5, "ε2": 12}, "interband_ε2": {"0.5 eV": 60, "0.75 eV": 19, "1 eV": 8.7, "1.25 eV": 8.3, "1.5 eV": 8.8, "2 eV": 12, "3 eV": 11, "5 eV": 7.5}, "plasmonic_quality_−ε1/ε2_at_633_nm": 0.28, "colour_CIELAB": {"L*": 76, "a*": 3, "b*": -2, "C*": 3}, "sunlight_absorbed_by_an_opaque_piece_percent": 34, "daylight_through_a_10_nm_film_percent": 33, "width_of_hyperbolic_range_eV": 0.0, "absorption_of_a_small_sphere_in_water_um2_per_um3": {"400 to 700 nm": 21, "700 to 1350 nm": 6.5}, "mean_interband_ε2_from_800_to_2500_nm": 16}, "ground_state": {"method": "r²SCAN", "program": "dft", "energy_above_hull_meV_per_atom": 70, "magnetic_order": "none"}, "notes_on_the_results": {"notes": ["The free electrons' plasma energy is 7.24 eV (7.0 across c and 7.7 along c). The mean ε₁ first rises through zero at 3.83 eV, but with an ε₂ of 7.1 that is too damped to count as a plasmon. The lowest zero that is sharp, or has little loss, is the plasmon at 18.72 eV.", "Up to 8 eV, the mean ε₂ of the transitions between bands has local peaks of 71 at 0.4 eV, 14 at 2.5 eV and 8.8 at 5.7 eV. It is already over 1 at 0.3 eV, the lowest energy that is looked at, so no onset is given. A clear window, in which it stays under 1 just above the plasmon, is looked for only where the plasmon lies under 5 eV.", "At 633 nm, by axis, ε is −1.5 + 11i across c and −7.4 + 14i along c. Depending on the polarisation, it reflects 47% across c and 61% along c, a contrast of 13 points by the unrounded values.", "Between 0.5 and 5 eV, a small sphere of it in water absorbs with its most prominent peak at 3.72 eV, where its cross-section for each volume is 47 μm² per μm³ and ε is −0.70 + 7.3i. The sphere's plasmon needs ε₁ near −3.5 and a small ε₂.", "From 4.46 eV to 5.14 eV, ε₁ is negative for one polarisation and positive for another, and that is the widest of several such stretches. But to count as hyperbolic it has to be larger in size than ε₂ in both, and no such range is 0.05 eV wide. Within that stretch it comes nearest at 4.80 eV, where ε is 1.6 + 8.0i across c and −1.1 + 7.9i along c."]}, "run_times": {"this_property": ["r²SCAN single point with independent-particle optics (4 atoms, 12×12×12 k-mesh, 52 bands, k·p interpolation between the k-points): 41 s on 4 vCPUs (AMD EPYC)."]}}